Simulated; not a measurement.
{"formula": "HfTiF6", "space_group": "R-3m", "property": "relaxed structure and formation energy", "method": {"name": "r²SCAN+U (U = 1.4 eV on Ti)", "program": "dft", "known_error": "On oxides and halides with a U in our tests, it missed measured formation enthalpies by 0.03 eV per atom and volumes by 1% on average. Its competing phases and elements may have used one too. Put on one zero, their energies agreed within 0.13 meV per atom in nine of ten, but about one magnetic run in fifty ended in another state."}, "notes": ["A learned potential took the relaxation's first steps, and DFT finished it. No distortion of lower symmetry was looked for, except any that an order of spins or orbitals brings, so the crystal may be unstable against one.", "The values with spin–orbit coupling rest on a further run, with no atom moved and the spins started along c. All the others leave it out.", "The hull is built from a list of measured and predicted phases of these elements, in the same method. Most of those were relaxed by a learned potential and then loosely by DFT, which in a few left the potential's cell as it was.", "The energies of the metals with a U, and of O₂, F₂ and Cl₂, each have a shift that is fitted to measured formation enthalpies.", "In our tests on fluorides of Cr and Co, the method favoured the metal's higher valence by about 0.2 eV per metal atom, which bears on the energy above the hull.", "The formation energy is relative to hcp Hf, Ti's fitted energy and F₂'s fitted energy.", "Our list of phases has no other structure of this formula, so none was compared.", "Its gap is called direct or indirect in the zone of the magnetic cell, which is twice as large as the crystal's primitive cell and folds its bands.", "In our tests on five chlorides and bromides, the gap in r²SCAN with a U was up to 1.5 eV too narrow. We have tested no fluoride, whose gap may be several eV too narrow.", "r²SCAN+U can choose the wrong magnetic order, or give one to a crystal that really has none.", "With a U, an order of the d orbitals can distort a crystal far more than it really does."], "caution": "Some of these results are doubtful; see the notes after them.", "values": {"formation_energy_eV_per_atom": -3.789, "energy_above_hull_meV_per_atom": 33, "band_gap_eV": 1.89, "gap_is_direct": false, "least_direct_gap_eV": 2.06, "density_g_per_cm3": 4.03, "volume_Å3_per_atom": 17.55, "magnetic_order": "antiferromagnetic", "kind_of_order_is_decided_in_this_method": true, "net_moment_μB_per_formula_unit": 0.0, "formation_energy_with_spin_orbit_eV_per_atom": -3.787, "band_gap_with_spin_orbit_eV": 1.88, "dimensions_of_bonding": 3, "is_polar": false, "nearest_neighbours_Å": {"Hf–F": 2.0, "Ti–F": 2.12}, "neighbours": {"Hf": "6 F at 2.00 Å [HfF₆ octahedron]", "Ti": "6 F at 2.12 Å [TiF₆ octahedron]", "F": "1 Hf at 2.00 Å and 1 Ti at 2.12 Å (Hf–F–Ti 179°)"}, "lowest_mixture_of_other_formulas": [{"formula": "HfF4", "space_group": "P4_2/m", "share_of_atoms": 0.625, "formation_energy_eV_per_atom": -4.093, "structure_is_by_analogy": true}, {"formula": "TiF2", "space_group": "Fm-3m", "share_of_atoms": 0.375, "formation_energy_eV_per_atom": -3.371, "structure_is_from": "the Materials Project"}], "energy_above_that_mixture_meV_per_atom": 33}, "structure": {"cell": {"a": 5.86, "c": 14.165}, "sites": [["Hf", "3a", 0, 0, 0], ["Ti", "3b", 0, 0, 0.5], ["F", "18h", 0.1611, 0.8389, 0.0815]], "relaxed_in": "r²SCAN+U (U = 1.4 eV on Ti)", "before_relaxation": {"source": "a calculated one from the Materials Cloud three-dimensional crystals database, as copied in the data set Massive Atomic Diversity", "space_group": "Fm-3m", "cell": {"a": 8.114}, "sites": [["Hf", "4a", 0, 0, 0], ["Ti", "4b", 0.5, 0.5, 0.5], ["F", "24e", 0.247, 0, 0]]}}, "notes_on_the_results": {"notes": ["The crystal's structure is within 0.1 Å of space group Fm-3m.", "The crystal's relaxation began in space group Fm-3m with 8 atoms in the primitive cell, and didn't keep that symmetry.", "Through its 6 F, Hf shares corners with 6 Ti. Through its 6 F, Ti shares corners with 6 Hf.", "The HfF₄ in the mixture lies 6 meV per atom below a measured form, which is in space group C2/c (COD 1539700).", "Occupations of the d shells' natural orbitals, out of 1 for each spin, with U = 1.4 eV on Ti: Ti, majority 0.98 × 2, 0.09 × 2, 0.04 and minority 0.09 × 2, 0.03 × 3.", "The electrons with a U may settle in several states, and this is the lowest that a search found in this cell. The orbitals with a U have less symmetry than the starting structure, and the atoms were free to follow."]}, "run_times": {"relaxation_and_ground_state": ["r²SCAN+U single point (8 atoms, 4×4×4 k-mesh, spin-polarised): 7 s on 4 vCPUs (AMD EPYC).", "r²SCAN+U search for the lowest filling of the orbitals, 3 runs (spin-polarised, light settings): from 8 s (16 atoms, 15 k-points) to 26 s (8 atoms, 16 k-points) on 4 vCPUs (AMD EPYC), summing to 48 s.", "r²SCAN+U single point, 12 runs: from 6 s (8 atoms, 4×4×4 k-mesh, spin-polarised) to 19 s (16 atoms, 32 k-points, spin-polarised, light settings) on 4 vCPUs (AMD EPYC), summing to 2.0 min.", "r²SCAN+U relaxation, 3 runs (8 atoms, spin-polarised): from 13 s (4×4×4 k-mesh, 5 steps) to 25 s (5×5×5 k-mesh, 8 steps) on 4 vCPUs (AMD EPYC), summing to 54 s.", "r²SCAN+U relaxation, 3 runs (spin-polarised, 2 steps): from 9 s (8 atoms, 7×7×7 k-mesh) to 30 s (16 atoms, 200 k-points) on 16 vCPUs (AMD EPYC), summing to 53 s.", "r²SCAN+U single point with band energies, 2 runs (16 atoms, 200 k-points, spin-polarised): 24 s (bands at 30 k-points) and 25 s (bands at 77 k-points) on 16 vCPUs (AMD EPYC).", "r²SCAN+U single point with band energies (16 atoms, 24 k-points, bands at 9 k-points, spin-polarised): 18 s on 4 vCPUs (AMD EPYC).", "r²SCAN+U+SOC single point with band energies (16 atoms, 24 k-points, bands at 9 k-points): 54 s on 16 vCPUs (AMD EPYC).", "Together these used 58 vCPU-minutes."]}}